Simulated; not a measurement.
{"formula": "CuAlCr4Te8", "space_group": "F-43m", "property": "electric field gradients and quadrupole couplings", "method": {"name": "r²SCAN+rVV10", "program": "dft", "known_error": "In our tests on 74 crystals, none a known magnet or with a U, 83 quadrupole couplings lay typically 10% from the measured ones, but small ones can be far off, and in four salts with nearly degenerate d orbitals Fe's Mössbauer splittings were mostly 1.6 to 3 times too large."}, "notes": ["The gradients are for atoms at rest. Vzz is the tensor's principal value of largest size. A coupling is the size of eQVzz/h, for the isotope's tabulated quadrupole moment Q (Stone, IAEA, INDC(NDS)-0833, 2021). A site's number counts its element's sites in the structure's order.", "Spin–orbit coupling is left out, which can move the gradients at and beside Te. In our tests it moved some heavy elements' by next to nothing, and Bi's in Bi₂Se₃ by over half.", "The gradients are those of the magnetic state, whose order, uneven filling of the orbitals or slight distortion can give a site a gradient or an asymmetry that the structure's symmetry forbids. Where it makes a site's atoms differ, the largest is given. An NQR line leaves out the hyperfine field of that order, which would split it.", "The remaining notes are on the crystal's structure and ground state.", "The ground state's band edges weren't searched for again with spin–orbit coupling, so its gap with that may be too wide. The ground state's two gaps alone don't show whether spin–orbit coupling has inverted the bands.", "Without a U, the gap in r²SCAN+rVV10 of a compound with moments on an open d shell can be several times too narrow.", "With spin–orbit coupling a gap in r²SCAN+rVV10 is usually too narrow, unless the bands are inverted, so it needn't be nearer the real one than the gap without.", "r²SCAN+rVV10 can choose the wrong magnetic order, or give one to a crystal that really has none."], "caution": "The crystal's structure or ground state is in some doubt; see the notes after the results.", "structure": {"cell": {"a": 11.305}, "sites": [["Cu", "4a", 0, 0, 0], ["Al", "4c", 0.25, 0.25, 0.25], ["Cr", "16e", 0.6285, 0.6285, 0.6285], ["Te", "16e", 0.384, 0.384, 0.384], ["Te", "16e", 0.8679, 0.8679, 0.8679]], "relaxed_in": "r²SCAN+rVV10", "starting_structure": "a calculated one, made by putting other elements into a structure from the Materials Project or the Crystallography Open Database and relaxing it with the learned potential PET-OMat"}, "values": {"sites": {"Cu": {"Vzz_1e21_V_per_m2": 0.062, "asymmetry": 0.0, "isotope": "63Cu", "quadrupole_coupling_size_MHz": 0.329, "highest_NQR_line_MHz": 0.164}, "Al": {"Vzz_1e21_V_per_m2": 0.006, "asymmetry": 0.0, "isotope": "27Al", "quadrupole_coupling_size_MHz": 0.022, "highest_NQR_line_MHz": 0.007}, "Cr": {"Vzz_1e21_V_per_m2": -0.76, "asymmetry": 0.21, "Vzz_axis": "along ⟨111⟩", "isotope": "53Cr", "quadrupole_coupling_size_MHz": 2.75, "highest_NQR_line_MHz": 1.39}, "Te1": {"Vzz_1e21_V_per_m2": 19.4, "asymmetry": 0.07}, "Te2": {"Vzz_1e21_V_per_m2": 3.86, "asymmetry": 0.29}}}, "ground_state": {"method": "r²SCAN+rVV10", "program": "dft", "energy_above_hull_meV_per_atom": 0, "magnetic_order": "antiferromagnetic", "kind_of_order_is_decided_in_this_method": false}, "notes_on_the_results": {"notes": ["By Löwdin's projections, Cr's d orbitals hold 4.85 electrons, and dxy + dx²−y² − (dxz + dyz)/2 − dz² is −0.02, with z along the axis of Vzz. These counts move charge from anions to cations, so they compare only between sites with like neighbours, and to about 0.03 electron. A positive imbalance makes Vzz more positive, but uneven p orbitals, which aren't counted, often outweigh it.", "The remaining notes are on the crystal's structure and ground state.", "The magnetic order is undecided, since the lowest states are too close to rank with confidence.", "The gap depends on the order: in r²SCAN+rVV10 and on the same k-points, another state, with a net moment of 12.0 μB per formula unit, has no gap."]}, "run_times": {"this_property": ["r²SCAN+rVV10 single point with electric field gradients (28 atoms, 216 k-points, spin-polarised): 1.8 min on 16 vCPUs (AMD EPYC).", "r²SCAN+rVV10 single point (28 atoms, 216 k-points, spin-polarised): 2.9 min on 16 vCPUs (AMD EPYC).", "Together these used 75 vCPU-minutes."]}}